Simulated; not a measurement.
{"formula": "Cs2PaBr6", "space_group": "Fm-3m", "property": "band gap", "method": {"name": "HSE06, without phonons or spin–orbit coupling", "program": "dft", "known_error": "We have no test on such magnets, and in our tests on four magnetic dioxides of actinides HSE06 missed the measured gap by 0.3 eV on average."}, "notes": ["Spin–orbit coupling, which is left out, splits a partly filled f shell, and may change this gap markedly.", "The remaining notes are on the crystal's structure and ground state.", "Few compounds of Pa have been made, so a missing competing phase is likelier than usual.", "A partly filled 5f shell has several states in r²SCAN, and a calculation can end in one that is up to 0.1 eV per atom above the lowest, with another gap and another ranking of the magnetic orders.", "r²SCAN puts the filled 5f levels of protactinium too high and the empty ones too low, so the real gap may be much wider than r²SCAN's, as it was by 1.5 to 2 eV in our tests of three dioxides.", "r²SCAN+rVV10 can choose the wrong magnetic order, or give one to a crystal that really has none."], "caution": "The crystal's structure or ground state is in some doubt; see the notes after the results.", "values": {"band_gap_eV": 3.3, "gap_type": "direct", "valence_top_at": "L", "conduction_bottom_at": "L", "least_direct_gap_eV": 3.3, "band_gap_with_spin_orbit_eV": null}, "structure": {"cell": {"a": 11.042}, "sites": [["Cs", "8c", 0.25, 0.25, 0.25], ["Pa", "4a", 0, 0, 0], ["Br", "24e", 0.253, 0, 0]], "relaxed_in": "r²SCAN+rVV10", "starting_structure": "a calculated one from the Open Quantum Materials Database"}, "ground_state": {"method": "r²SCAN+rVV10", "program": "dft", "energy_above_hull_meV_per_atom": 0, "band_gap_eV": 1.22, "band_gap_with_spin_orbit_eV": 1.04, "magnetic_order": "ferromagnetic", "kind_of_order_is_decided_in_this_method": false}, "notes_on_the_results": {"notes": ["Both edges belong to the majority spin.", "The valence bands are as high at W, to within 0.01 eV.", "HSE06 with spin–orbit coupling isn't set up here for magnets. The change that the coupling makes in r²SCAN+rVV10 would leave a gap of 3.13 eV, but what it does to this partly filled shell there needn't hold in HSE06.", "The remaining notes are on the crystal's structure and ground state.", "The crystal's relaxation began in space group I4/mmm with 9 atoms in the primitive cell, and ended within 0.03 Å of the higher symmetry of space group Fm-3m.", "The ground state's moments on protactinium are the spins alone, without the orbital moments that spin–orbit coupling brings. The real moments on protactinium, and their order, may be quite different, or they may vanish.", "The magnetic order is undecided, since the lowest states are too close to rank with confidence. The spins lie 7.8 Å or more apart and hardly couple, so they would be paramagnetic at all but the lowest temperatures.", "The gap depends on the order: in r²SCAN+rVV10 and on the same k-points, another state, with opposed spins and no net moment, has a gap that is 0.06 eV wider."]}, "run_times": {"this_property": ["HSE06 single point with band energies, 2 runs (9 atoms, 3×3×3 k-mesh, bands at 5 k-points, spin-polarised): 2.1 to 4.9 min each on 16 vCPUs (Intel Xeon).", "PBEsol+U single point, 2 runs (9 atoms, 2×2×2 k-mesh, spin-polarised): 7 to 9 s each on 4 vCPUs (Intel Xeon).", "PBEsol+U search for the lowest filling of the orbitals (9 atoms, 2×2×2 k-mesh, spin-polarised, light settings): 6 s on 4 vCPUs (Intel Xeon).", "Together these used 1.9 vCPU-hours."]}}